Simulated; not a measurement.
{"formula": "C6H12N2O7P2", "space_group": "P-1", "property": "spin–orbit splittings at the band edges", "method": {"name": "r²SCAN with spin–orbit coupling", "program": "dft", "known_error": "In our tests on 11 semiconductors with no atom heavier than tellurium, r²SCAN's split-off energies were typically 5% under the measured ones (in Carrier and Wei, arXiv:cond-mat/0403409), while its gaps are usually too narrow, and its spin splittings have had only one test against measurement (Sakano et al., arXiv:1205.3005)."}, "notes": ["The bands, and so the gap, were made self-consistent with spin–orbit coupling, with no atom moved.", "The crystal has an inversion, which with time reversal keeps every level twofold, so no band's spins are split.", "Coordinates of k are in the reciprocal axes of the conventional cell.", "The remaining notes are on the crystal's structure and ground state.", "In a crystal of molecules, the gap in r²SCAN+rVV10 was typically 35 to 45% narrower than by G₀W₀ in our tests."], "structure": {"cell": {"a": 7.198, "b": 7.14, "c": 11.439, "alpha": 81.08, "beta": 85.94, "gamma": 64.3}, "sites": [["C", "2i", 0.03, 0.2312, 0.388], ["C", "2i", 0.0904, 0.27, 0.2723], ["C", "2i", 0.1434, 0.2302, 0.4815], ["C", "2i", 0.2626, 0.3103, 0.2504], ["C", "2i", 0.3193, 0.2644, 0.4592], ["C", "2i", 0.3787, 0.3048, 0.3435], ["H", "2i", 0.0363, 0.2681, 0.0928], ["H", "2i", 0.0221, 0.8936, 0.8069], ["H", "2i", 0.1045, 0.801, 0.5958], ["H", "2i", 0.0949, 0.2023, 0.5718], ["H", "2i", 0.1775, 0.6313, 0.8282], ["H", "2i", 0.1907, 0.4788, 0.085], ["H", "2i", 0.2418, 0.7749, 0.2928], ["H", "2i", 0.3105, 0.9336, 0.9916], ["H", "2i", 0.3733, 0.2253, 0.0883], ["H", "2i", 0.4104, 0.2601, 0.5319], ["H", "2i", 0.4338, 0.4127, 0.127], ["H", "2i", 0.5128, 0.3359, 0.3243], ["P", "2i", 0.1338, 0.1656, 0.8456], ["P", "2i", 0.4939, 0.2454, 0.8096], ["O", "2i", 0.0107, 0.8435, 0.239], ["O", "2i", 0.0507, 0.3194, 0.9334], ["O", "2i", 0.2565, 0.9369, 0.9098], ["O", "2i", 0.3018, 0.2204, 0.7628], ["O", "2i", 0.3851, 0.9455, 0.1039], ["O", "2i", 0.3841, 0.7533, 0.3098], ["O", "2i", 0.4172, 0.4518, 0.8571], ["N", "2i", 0.0231, 0.7456, 0.8227], ["N", "2i", 0.3203, 0.3585, 0.129]], "relaxed_in": "r²SCAN+rVV10", "starting_structure": "a measured one from the Crystallography Open Database"}, "values": {"r²SCAN_gap_without_the_coupling_eV": 4.76, "r²SCAN_gap_with_the_coupling_eV": 4.76, "valence_top_at": "near k = (0.49, 0.55, 0.35)", "conduction_bottom_at": "zone-boundary point k = (0, 0.5, 0)", "valence_spin_splitting_meV": 0, "valence_spin_splitting_coefficient_α_eV_Å": 0, "conduction_spin_splitting_meV": 0, "conduction_spin_splitting_coefficient_α_eV_Å": 0}, "ground_state": {"method": "r²SCAN+rVV10", "program": "dft", "energy_above_hull_meV_per_atom": 100, "magnetic_order": "none"}, "notes_on_the_results": {"notes": ["Without the coupling, neither edge is a threefold level that lies clear of the other bands, so no split-off energy is given."]}, "run_times": {"this_property": ["r²SCAN single point, 2 runs (58 atoms): 13 s (90 k-points) and 14 s (18 k-points) on 16 vCPUs.", "r²SCAN single point with band energies, 3 runs (58 atoms, 18 k-points): from 22 s (bands at 30 k-points) to 36 s (bands at 87 k-points) on 16 vCPUs (Intel Xeon), summing to 84 s.", "r²SCAN+SOC single point with band energies (58 atoms, 18 k-points, with a search for the band edges over many further k-points): 39 s on 16 vCPUs (Intel Xeon).", "Together these used 40 vCPU-minutes."]}}